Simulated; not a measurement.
{"formula": "GeTe2", "space_group": "I-42d", "property": "surface energy and band edges", "of": {"face": "(1 0 0)", "termination": "half a plane of Ge, with 2 Te at 1.54 Å beneath it as cut"}, "method": {"name": "r²SCAN+rVV10 on a slab, with HSE06 for the band edges that are marked so", "program": "dft", "known_error": "In our tests on ten faces, ionisation energies were on average 0.4 eV off in HSE06 and 0.8 in r²SCAN, and up to 1.1 and 1.7 too low (MgO), and seven faces' affinities 0.3 and 0.4 eV off on average, and up to 0.9 and 1.2; the surface energy is untested."}, "notes": ["The cut leaves half of one plane on each side, and a face that ends in a whole plane can have very different values.", "The cut breaks 6.1 Ge–Te (2.60 Å) bonds per nm², for the two new faces together.", "The slab is bare and stoichiometric. A learned potential (PET-OMat) chose its cut and starting positions, from which r²SCAN+rVV10 relaxed it, with its middle held. A reconstruction may have been missed.", "The remaining notes are on the crystal's structure and ground state.", "With spin–orbit coupling a gap in r²SCAN+rVV10 is usually too narrow, so it needn't be nearer the real one than the gap without."], "caution": "Some of these results are doubtful; see the notes after them.", "values": {"surface_energy_J_per_m2": 0.43, "ionisation_energy_eV": 4.93, "electron_affinity_eV": 4.53, "ionisation_energy_hse06_eV": 5.08, "electron_affinity_hse06_eV": 4.29, "gap_at_face_eV": 0.4, "tensile_surface_stress_averaged_over_directions_N_per_m": 0.7, "outer_atoms_move_out_from_slab_middle_A": {"Ge": -0.55}}, "structure": {"cell": {"a": 6.147, "c": 10.747}, "sites": [["Ge", "4a", 0, 0, 0], ["Te", "8d", 0.2611, 0.25, 0.125]], "relaxed_in": "r²SCAN+rVV10", "starting_structure": "a calculated one from the Alexandria database", "slab": {"atoms": 42, "thickness_A": 21.5, "surface_cell": {"a": 6.15, "b": 10.75, "gamma": 90.0}}}, "ground_state": {"method": "r²SCAN+rVV10", "program": "dft", "energy_above_hull_meV_per_atom": 25, "magnetic_order": "none"}, "notes_on_the_results": {"notes": ["Relaxing forms new Te–Te bonds of 2.78 Å.", "It moves Te atoms by up to 1.4 Å, so the values are of a face that has rearranged, and may no longer end as it was cut.", "The values leave out spin–orbit coupling, which takes the crystal's gap from 0.40 to 0.23 eV, and can move both band edges.", "Another cut of this face gives 0.39 J/m².", "The remaining notes are on the crystal's structure and ground state.", "In r²SCAN+rVV10, a gap as narrow as this crystal's is often half the real one, or less."]}, "run_times": {"this_property": ["The learned potential PET-OMat, first guess at the structure, which DFT may not use (6 atoms): 10 s on 4 vCPUs (AMD EPYC).", "The learned potential PET-OMat, screening and relaxations of candidate slabs, 3 runs (at most 128 atoms): from 54 s (1 face) to 5.8 min (13 faces) on 16 vCPUs, summing to 8.2 min.", "r²SCAN+rVV10 single point, 24 runs: from 16 s (30 atoms, 6 k-points, cell with vacuum) to 3.1 min (48 atoms, 40 k-points, cell with vacuum) on 16 vCPUs (AMD EPYC), summing to 22 min.", "r²SCAN+rVV10 single point, 7 runs: from 21 s (12 atoms, 112 k-points) to 2.7 min (30 atoms, 15 k-points, cell with vacuum) on 4 vCPUs, summing to 6.6 min.", "r²SCAN+rVV10 single point (36 atoms, 15 k-points, cell with vacuum): 4 s on one H100 GPU.", "r²SCAN+rVV10 relaxation in a fixed cell, 11 runs (cell with vacuum): from 45 s (18 atoms, 16 k-points, 8 steps) to 1.9 min (48 atoms, 8 k-points, 8 steps) on 16 vCPUs (AMD EPYC), summing to 15 min.", "r²SCAN+rVV10 relaxation in a fixed cell (30 atoms, 12 k-points, cell with vacuum, 7 steps): 2.2 min on 4 vCPUs (AMD EPYC).", "r²SCAN+rVV10 single point with band energies, 6 runs (cell with vacuum): from 50 s (24 atoms, 25 k-points, bands at 20 k-points) to 2.5 min (48 atoms, 16 k-points, bands at 20 k-points) on 16 vCPUs (AMD EPYC), summing to 11 min.", "r²SCAN+rVV10 single point with band energies, 2 runs (6 atoms, bands at 1 k-point): 13 s (75 k-points) and 16 s (5×5×5 k-mesh) on 4 vCPUs (AMD EPYC).", "HSE06 single point with band energies (6 atoms, 75 k-points, bands at 3 k-points): 19 s on 16 vCPUs (AMD EPYC).", "HSE06 single point, 5 runs (cell with vacuum): from 12 min (18 atoms, 9 k-points) to 46 min (30 atoms, 6 k-points) on 16 vCPUs (AMD EPYC), summing to 2.6 h.", "HSE06 single point, unfinished (36 atoms, 6 k-points, cell with vacuum): 5.0 h on 16 vCPUs (AMD EPYC).", "Together these used 137 vCPU-hours and 4 s of an H100.", "These runs were for 6 cuts of its faces together."]}}